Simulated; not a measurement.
{"property": "capture of carriers at a defect's level", "host": "SiGe, ordered as zinc blende (the real alloy is random)", "formula": "SiGe", "space_group": "F-43m", "defect": "Re on a site of Si", "symbol": "Re_Si", "level": "(0/-1)", "series": ["Capture at the levels of Re_Si in SiGe, ordered as zinc blende (the real alloy is random)", "Capture at the (0/-1) level of Re_Si in SiGe, ordered as zinc blende (the real alloy is random), alone and with a neighbouring defect", "Capture at the (0/-1) level of defects on a site of Si in SiGe, ordered as zinc blende (the real alloy is random)", "Capture at the (0/-1) level of Re on a group-IV site, in several hosts"], "method": "Every value is calculated by DFT, and not measured, in our plane-wave PAW DFT code. Each is under its method's name: the screened hybrid HSE06; DD-r²SCAN, which is r²SCAN with a share of 1/ε∞ = 0.081 of unscreened exact exchange; the middle-range hybrid HISS; or plain r²SCAN, whose gap is too narrow. The cell has 216 sites, on r²SCAN's lattice, with a shifted 2×2×2 k-mesh and smooth cutoffs centred on 360 eV (HSE06 and HISS) and 420 eV (DD-r²SCAN and r²SCAN). The defect's runs and the band edges take large frozen cores for Ge. Each charge's start came from a search of many sites, shapes and spins in r²SCAN and HSE06. HSE06 relaxed those starts. To find two states that a downhill path joins, one charge's structure is then given the other charge and relaxed. Each method relaxed both states at those spins, and followed each along the line through the minima, with closed shells kept unpolarised. Lower electronic states were searched for at both minima's structures, and not at the other points. The points take a looser SCF tolerance than the default, which moved a test's energy by under 0.2 meV. Where the carrier leaves its orbital on the defect, the difference of the two curves is extended as a straight line. Levels have Kumagai and Oba's correction (Phys. Rev. B 89, 195205), and count from that method's own band edges. Cross-sections follow Alkauskas, Yan and Van de Walle (Phys. Rev. B 90, 075202), on each method's anharmonic curves. All take HSE06's electron–phonon coupling with the bands within 26 meV of the edge, uncorrected for the cell's charge, and a point charge's Sommerfeld factor at HSE06's harmonic mean mass. That analysis is by our own code. There is no spin–orbit coupling, dispersion term, vibrational entropy or narrowing of the gap by vibrations.", "lab_check": {"result": "This kind missed most of the marks that were set before it was compared with measurements. Only its levels passed. The figures are HSE06's, mostly for Si, Ge and GaN, and no gate oxide or silicon nitride was checked.", "levels": "Passed in HSE06 and DD-r²SCAN, and missed in the other two. 55 of 57 were found, and missed by 0.13 eV on average (10% of the gap), and by up to 0.67. DD-r²SCAN's missed by 0.13, HISS's by 0.18 and r²SCAN's by 0.28. Differences within a host missed by 0.14 eV, which is 90% of their mean size, though those over 0.2 eV had the right sign in 93% of pairs. The only three in oxides (Ga₂O₃ and ZnO) were all about 0.4 eV too shallow (34 to 71% of their depth). HSE06's gaps of GaN and AlN are 8% too narrow, and the other hybrids' 5 to 16% too wide. Oxides' gaps may be further off.", "relaxation_energies": "Missed. 20 were too large by 0.17 eV on average (53% of the measured mean), as an offset and not a factor, and the other hybrids' were larger still. In GaN about 0.07 eV of that comes from how the measured ones are defined. Changes within a host were good to 28%, and those over 0.1 eV had the right sign in 96% of pairs. Ten phonon energies were 37% too low, largely as they leave out the ions beyond the cell.", "light": "Missed. All 16 energies were too low, by 0.45 eV on average (17%; DD-r²SCAN's missed by 12% and HISS's by 11%) and by up to 1.3 in ZnO, though changes over 0.2 eV within a host all had the right sign. Ten widths in GaN were within 11% on average, but their order was unreliable.", "cross_sections": "Missed badly. 30 of 44 got a value. The 16 that release under three times their relaxation energy were off by a median factor of 10, and by up to 10⁵. The other 14 were off by a median factor of about 6,000, and by up to 10¹⁰ or more, nearly all too low, as were all 7 at attractive centres.", "barriers": "Missed. The cross-sections' own had a value for only 11, which missed by 0.02 eV on average, or as much as their size. Of the 16 classical barriers on the curves, 8 were under 0.1 eV, and the rest were 0.12 to 2.3 eV. So a high barrier or a small cross-section here doesn't show that the real capture is slow."}, "known_error": "A random sample, of 69 levels of 25 defects, was repeated in HSE06 in a cell about twice as large, at one k-point. In gaps over 2 eV the levels moved by 0.3% of the gap on average, the relaxation energies by 1.5% of their mean and the barriers by 5% of theirs. In narrower gaps those were 1.3%, 7% and 27%, the last mostly in a few cases. Cross-sections typically moved under twofold, but at worst by over 10⁵ (in Ge). By the later, fuller set of those repeats, about one in nine distances between the minima, and one in seven Huang–Rhys factors, moved by 10% or more. Searching 26 crossings in all coordinates changed their barriers by about 20% of their mean, and lowered 5 by over 0.1 eV. In a small cell, VASP's HSE06 repeated 172 sums of the two relaxation energies to 0.3% of their mean in the wider gaps, and to 0.5% in the narrower. In one more it ended in another electronic state, and was 55% higher. A barrier that rests on an extended curve is rough. Searching 47 defects again, with three times the random moves, found a state that was over 0.1 eV lower at 5 of their 154 stable charges (3%), all in oxides.", "definitions": "Q is the mass-weighted distance along the straight line from the higher charge's minimum (x = 0) to the lower's (x = 1). A charge's relaxation energy is its energy at the other's structure above its own minimum. Its phonon energy is from the cell's curvature along Q about that minimum, and its Huang–Rhys factor counts the phonons in its relaxation. A barrier on the curves is the least classical energy at which the two states meet, with the carrier at its band's edge. Tunnelling or a crossing off the line can make a real activation energy far lower, and a repulsive centre's field adds to it. Marcus's is (released − λ)²/4λ, for the mean relaxation energy λ, where the two are within twofold. A capture is inverted if it releases more than the final charge's relaxation energy. Light's energies are vertical ones, between the level and that band's edge. They're given where they lie in the gap and both charges keep the carrier on the defect, and don't show that it glows. A width is at half height, for a Gaussian. It takes one vibration along the line for all those in the cell, and so is narrower than they would give wherever soft and stiff ones both take part. A cross-section is for direct capture by many phonons alone, into one final structure, and is the coefficient over √(3kT/m), with the density-of-states mass. It leaves out capture through excited or hydrogen-like states, other vibrations, Auger capture and light, so a real one can be far larger. The carrier is taken to be in its band, though many oxides trap holes by themselves. A host's atom between the sites, with an empty site beside it, has sometimes just swung aside by about 1 Å, with its bonds whole. A small v is a vacancy.", "band_gap_eV": {"HSE06": 1.09, "DD-r²SCAN": 1.1, "HISS": 1.35, "r²SCAN": 0.77}, "level_above_valence_band_eV": {"HSE06": 0.45, "DD-r²SCAN": 0.43, "HISS": 0.69, "r²SCAN": 0.24}, "distance_between_the_minima_u½Å": {"HSE06": 0.77, "DD-r²SCAN": 0.75, "HISS": 0.75, "r²SCAN": 0.72}, "longest_move_of_an_atom_Å": {"HSE06": 0.03, "DD-r²SCAN": 0.03, "HISS": 0.03, "r²SCAN": 0.03}, "states": [{"charge": 0, "net_spin_μB": 1, "structure_in_HSE06": "One Re lies on a 4-fold site of Si, with 4 Ge at 2.43 Å.", "relaxation_energy_eV": {"HSE06": 0.05, "DD-r²SCAN": 0.05, "HISS": 0.05, "r²SCAN": 0.04}, "phonon_energy_meV": {"HSE06": 26, "DD-r²SCAN": 26, "HISS": 27, "r²SCAN": 25}, "Huang_Rhys_factor": {"HSE06": 1.9, "DD-r²SCAN": 1.8, "HISS": 1.9, "r²SCAN": 1.6}}, {"charge": -1, "net_spin_μB": 0, "structure_in_HSE06": "One Re lies on a 4-fold site of Si, with 4 Ge at 2.40 Å.", "relaxation_energy_eV": {"HSE06": 0.05, "DD-r²SCAN": 0.05, "HISS": 0.05, "r²SCAN": 0.04}, "phonon_energy_meV": {"HSE06": 26, "DD-r²SCAN": 27, "HISS": 28, "r²SCAN": 26}, "Huang_Rhys_factor": {"HSE06": 1.9, "DD-r²SCAN": 1.8, "HISS": 1.9, "r²SCAN": 1.6}}], "electron_capture": {"reaction": "Re_Si(0) + e⁻ → Re_Si(-1)", "centre": "neutral", "energy_released_eV": {"HSE06": 0.65, "DD-r²SCAN": 0.67, "HISS": 0.66, "r²SCAN": 0.54}, "barrier_on_the_curves_eV": {"HSE06": 1.64, "DD-r²SCAN": 1.87, "HISS": 1.67, "r²SCAN": 1.32}, "Marcus's_barrier_eV": {"HSE06": 1.84, "DD-r²SCAN": 2.12, "HISS": 1.82, "r²SCAN": 1.49}, "emitted_light_eV": {"HSE06": 0.6, "DD-r²SCAN": 0.62, "HISS": 0.61, "r²SCAN": 0.49}, "its_width_at_0_K_eV": {"HSE06": 0.08, "DD-r²SCAN": 0.08, "HISS": 0.09, "r²SCAN": 0.08}, "absorbed_light_that_frees_the_carrier_eV": {"HSE06": 0.69, "DD-r²SCAN": 0.72, "HISS": 0.71, "r²SCAN": 0.58}, "doubts_on_the_cross_section": "In HSE06 the capture releases over three times its relaxation energy, where one vibration gives far too little, and other routes usually take over.", "direct_multiphonon_cross_section_at_300_K_cm²": {"HSE06": "under 1e-24", "DD-r²SCAN": "under 1e-24", "HISS": "under 1e-24", "r²SCAN": 1.4e-24}, "in_HSE06": {"coupling_eV_per_u½Å": 0.031, "coupling_taken_at": "Re_Si(0)", "Sommerfeld_factor_at_300_K": 1.0}}, "hole_capture": {"reaction": "Re_Si(-1) + h⁺ → Re_Si(0)", "centre": "attractive", "energy_released_eV": {"HSE06": 0.45, "DD-r²SCAN": 0.43, "HISS": 0.69, "r²SCAN": 0.24}, "barrier_rests_on_an_extended_curve_in": "HSE06, DD-r²SCAN, HISS and r²SCAN", "barrier_on_the_curves_eV": {"HSE06": 0.98, "DD-r²SCAN": 0.97, "HISS": 2.37, "r²SCAN": 0.26}, "Marcus's_barrier_eV": {"HSE06": 0.81, "DD-r²SCAN": 0.79, "HISS": 2.01, "r²SCAN": 0.24}, "emitted_light_eV": {"HSE06": 0.4, "DD-r²SCAN": 0.38, "HISS": 0.64, "r²SCAN": 0.2}, "its_width_at_0_K_eV": {"HSE06": 0.08, "DD-r²SCAN": 0.08, "HISS": 0.09, "r²SCAN": 0.07}, "absorbed_light_that_frees_the_carrier_eV": {"HSE06": 0.49, "DD-r²SCAN": 0.47, "HISS": 0.74, "r²SCAN": 0.28}, "doubts_on_the_cross_section": "In HSE06 the capture releases over three times its relaxation energy, where one vibration gives far too little, and other routes usually take over. The coupling along the line is very weak, as it is where symmetry forbids it, so other vibrations, or a band just past the edge, may carry the capture. An attractive centre often captures much faster through its hydrogen-like states.", "direct_multiphonon_cross_section_at_300_K_cm²": {"HSE06": "under 1e-24", "DD-r²SCAN": "under 1e-24", "HISS": "under 1e-24", "r²SCAN": 9.1e-21}, "in_HSE06": {"coupling_eV_per_u½Å": 0.0001, "coupling_taken_at": "Re_Si(0)", "Sommerfeld_factor_at_300_K": 5.4}}, "agreement_between_methods": {"the_level_lies": {"in the gap's lower half": "HSE06, DD-r²SCAN and r²SCAN", "in the gap's upper half": "HISS"}, "the_lower_barrier_on_the_curves_is": {"the hole's": "HSE06, DD-r²SCAN and r²SCAN", "the electron's": "HISS"}, "the_electron's_capture_is": {"inverted": "HSE06, DD-r²SCAN, HISS and r²SCAN"}, "the_hole's_capture_is": {"inverted": "HSE06, DD-r²SCAN, HISS and r²SCAN"}, "range_of_λ_among_the_hybrids_as_percent_of_its_mean": 10}, "atoms_in_HSE06": {"orbital_that_takes_the_carrier": "By Löwdin's projections at x = 0.5 and one k-point, which can make like atoms differ, it has 74% on Re1 (mostly d), and 2% on the half of the atoms that is furthest from the defect.", "bonds_and_near_distances_that_change_most_Å_from_0_to_-1": ["Ge4–Re1 2.427 → 2.396", "Ge3–Re1 2.427 → 2.396", "Ge2–Re1 2.427 → 2.396", "Ge1–Re1 2.427 → 2.396", "Ge6–Si2 2.405 → 2.398", "Si1–Ge5 2.405 → 2.398"], "columns": "atom | place at x = 0, in Å from the defect's middle | move to x = 1, in Å | moments at x = 0 and 1, in μB", "nearest_atoms": ["Re1 | 0.00 0.00 0.00 | 0.00 0.00 0.00 | 0.89 0.00", "Ge1 | 1.39 -1.41 1.41 | -0.01 0.02 -0.02 | 0.01 0.00", "Ge2 | 1.39 1.41 -1.40 | -0.01 -0.02 0.02 | 0.01 0.00", "Ge3 | -1.39 -1.41 -1.40 | 0.01 0.02 0.02 | 0.01 0.00", "Ge4 | -1.39 1.41 1.41 | 0.01 -0.02 -0.02 | 0.01 0.00", "Si1 | 0.02 -2.78 -2.78 | -0.02 0.00 0.00 | 0.02 0.00", "Si2 | -0.02 -2.78 2.78 | 0.02 0.00 0.00 | 0.02 0.00", "Ge5 | -1.39 -4.16 -4.16 | 0.01 -0.01 -0.01 | 0.00 0.00", "Ge6 | 1.39 -4.16 4.16 | -0.01 -0.01 0.01 | 0.00 0.00"]}, "curves_in_HSE06": {"columns": "x | Q in u½Å | the cell's energy in eV above its own minimum, of Re_Si(0) | of Re_Si(-1). Brackets mark a point that the curve leaves out, as one charge's electrons are changing their state there or before it, and a dash one that wasn't obtained.", "points": ["-7.87 | -6.08 | 2.585 | 3.385", "-5.67 | -4.38 | 1.387 | 1.985", "-3.64 | -2.81 | 0.589 | 0.993", "-1.72 | -1.33 | 0.135 | 0.353", "0.00 | 0.00 | 0.000 | 0.049", "0.25 | 0.19 | 0.003 | 0.028", "0.50 | 0.39 | 0.012 | 0.012", "0.75 | 0.58 | 0.027 | 0.003", "1.00 | 0.77 | 0.048 | 0.000", "2.68 | 2.07 | 0.352 | 0.145", "4.39 | 3.39 | (0.938) | 0.613", "6.06 | 4.68 | – | 1.414", "7.76 | 6.00 | – | 2.617"]}, "repeats": {"HSE06_in_64_sites_at_one_k_point": {"level_above_valence_band_eV": 0.45, "distance_u½Å": 1.13, "relaxation_energies_eV": [0.06, 0.06], "barriers_eV": {"electron": 1.19}, "sum_of_that_cell's_own_two_relaxation_energies_at_those_structures_eV": {"HSE06 in our DFT code": 0.12, "HSE06 in VASP 6.6.1, at 600 eV": 0.119, "the RPA on HSE06's orbitals, in our DFT code, for which one k-point is rough, above all in a narrow gap": "no result"}}, "HSE06_in_512_sites_at_one_k_point": {"level_above_valence_band_eV": 0.44, "distance_u½Å": 0.82, "relaxation_energies_eV": [0.05, 0.05], "barriers_eV": {"electron": 1.62}, "cross_sections_at_300_K_cm²": {"electron": "under 1e-24", "hole": "under 1e-24"}}}, "host_crystal": {"primitive_cell_Å": ["2.7734 -2.7734 0.0000", "-2.7734 0.0000 -2.7734", "2.7734 2.7734 0.0000"], "supercell_matrix": [[3, 6, 3], [3, 0, 3], [3, 0, -3]], "nearest_image_Å": 16.6, "means_over_directions_in_HSE06": {"optical_permittivity": 12.37, "static_permittivity": 12.4}, "masses_of_one_band_and_valley_in_HSE06": {"electron": {"density_of_states": 0.33, "harmonic_mean": 0.26}, "hole": {"density_of_states": 0.46, "harmonic_mean": 0.16}}}, "run_times": ["HSE06 relaxation and search for lower electronic states in our DFT code, 3 runs (216 atoms): 35 to 67 s each on one H100.", "HSE06 in our DFT code: both charges' relaxations, the points of both curves, and the searches for lower electronic states, 3 runs (64 to 512 atoms): 91 to 1,253 s each on one H100.", "HSE06 relaxation of the perfect supercell, and band edges in the primitive cell, in our DFT code, 2 runs (64 to 216 atoms): 15 to 20 s each on one H200.", "HSE06 electron–phonon couplings with the band edges in our DFT code, 2 runs (216 to 512 atoms): 309 to 1,493 s each on one H100.", "DD-r²SCAN in our DFT code: both charges' relaxations, the points of both curves, and the searches for lower electronic states (216 atoms): 766 s on one H100.", "DD-r²SCAN relaxation of the perfect supercell, and band edges in the primitive cell, in our DFT code (216 atoms): 20 s on one H100.", "HISS in our DFT code: both charges' relaxations, the points of both curves, and the searches for lower electronic states (216 atoms): 591 s on one H100.", "HISS relaxation of the perfect supercell, and band edges in the primitive cell, in our DFT code (216 atoms): 24 s on one H200.", "r²SCAN in our DFT code: both charges' relaxations, the points of both curves, and the searches for lower electronic states (216 atoms): 4,281 s on 32 vCPUs (Intel Xeon).", "r²SCAN relaxation of the perfect supercell, and band edges in the primitive cell, in our DFT code (216 atoms): 84 s on 32 vCPUs (Intel Xeon).", "HSE06 relaxation of the perfect supercell, and band edges in the primitive cell, in our DFT code (512 atoms): 25 s on one H100."]}